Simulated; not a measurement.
{"formula": "Sr2Bi2O5", "space_group": "Ima2", "property": "second-order optical susceptibility", "method": {"name": "r²SCAN perturbation theory to third order, for the electrons at low frequency with the ions held", "program": "The DFT code, with our own scripts for the figures over directions", "known_error": "In our tests on 17 crystals with gaps over 1.5 eV in r²SCAN, a main entry was typically 15% from the one measured with infrared light and at worst 3 times it, in NaNO₂, and small entries were far rougher."}, "notes": ["The response has local fields but no excitons, and keeps r²SCAN's own gap, which is about 2.2 eV on its k-mesh, though a mesh can miss the band edges.", "d is half of χ⁽²⁾, in Voigt's notation with x, y and z along a, b and c. Symmetry, and Kleinman's at low frequency, gives the entries that aren't listed, and all change sign in the inverted crystal.", "A powder's d is Kurtz and Perry's root mean square over orientations, which ignores phase matching. The largest d is a size, without its sign.", "Where a cation has a lone pair, as Pb, Bi and Sn can, r²SCAN can greatly overstate the polar distortion, as it did in PbTiO₃ and Sn₂P₂S₆.", "The tests that give the known error had no compound of Bi.", "The values leave out spin–orbit coupling.", "The remaining notes are on the crystal's structure and ground state.", "With spin–orbit coupling a gap in r²SCAN is usually too narrow, so it needn't be nearer the real one than the gap without."], "caution": "Some of these results are doubtful; see the notes after them.", "structure": {"cell": {"a": 15.73, "b": 6.331, "c": 6.457}, "sites": [["Sr", "8c", 0.1205, 0.0137, 0], ["Bi", "4a", 0, 0, 0.4674], ["Bi", "4b", 0.25, 0.5129, 0.0379], ["O", "4b", 0.25, 0.2064, 0.9247], ["O", "8c", 0.0456, 0.2093, 0.7039], ["O", "8c", 0.146, 0.6363, 0.8644]], "relaxed_in": "r²SCAN", "starting_structure": "a calculated one from the Alexandria database"}, "values": {"powder_d_pm_per_V": 2.87, "largest_d_with_pump_and_harmonic_polarised_alike_pm_per_V": 4.56, "light_polarised_for_that_d": "at θ = 55° from z and φ = 0° from x", "d_pm_per_V": {"d31": -4.01, "d32": -1.52, "d33": 0.37}, "refractive_indices_for_light_polarised": {"along a": 2.235, "along b": 2.201, "along c": 2.172}, "miller_ratio_pm_per_V": 0.05}, "ground_state": {"method": "r²SCAN", "program": "dft", "energy_above_hull_meV_per_atom": 121, "magnetic_order": "none"}, "notes_on_the_results": {"notes": ["Miller's ratio is the powder's d over the cube of the mean linear susceptibility. The run bounds its own numerical error at 0.02 pm/V in an entry of d.", "A vibration at Γ is imaginary, at 100i cm⁻¹, so in r²SCAN the crystal would distort, unless zero-point motion or heat holds it. The values are for the structure as it stands.", "The remaining notes are on the crystal's structure and ground state.", "The crystal lies 121 meV per atom above another structure of this formula, one from the Materials Project in space group Pnma.", "Without spin–orbit coupling, a wide gap in r²SCAN of an oxide of Bi is typically within about 10% of the measured edge of absorption."]}, "run_times": {"this_property": ["r²SCAN DFPT Raman tensors and χ⁽²⁾ with their ground state (18 atoms, 4×4×4 k-mesh, further k-points of its own for the field's response): 5.5 min on 16 vCPUs (Intel Xeon)."]}}